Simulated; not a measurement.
{"series": "Zn0.67Mg0.33O with 2 X on cation sites and 1 cation vacancy, in a cell of 48 formula units, stress-free", "what_changes": "the element X", "about": "These values are gathered from the members' own records, and the series may have further members that aren't given here. A pair of members is compared in the methods that have both. The methods disagree on it if two put it in opposite orders, each by more than any stated margin, and it's otherwise too close to tell if one is within that margin. Signs are counted likewise. A percentage is null where the mean size is within the margin. Agreement between methods doesn't show that they're right.", "quantities": [{"quantity": "the rock salt phase's energy over the wurtzite phase's, in meV per formula unit", "methods_and_checks": ["DFT, from structures that the learned potential PET-MAD proposed. Each semilocal functional has its own relaxations, and any other method is a single point on those of r²SCAN+rVV10. Rock salt's cations are always quasi-random. The nearest checks against measurements follow, for r²SCAN+rVV10. The dopant's share past which rock salt is lower than wurtzite, against where it first appears in films: 33% off on 4 values (mark 25%). This missed our marks. It's 49% against 35 to 40% in AlScN, 37% against 58% in ZnMgO, and 19% against 30% in AlCrN."], "members": [{"member": "Al", "r²SCAN+rVV10": -11.4, "r²SCAN": 36.5, "PBEsol": 38.8, "LDA": 13.4, "HSE06": 84.3}, {"member": "Ga", "r²SCAN+rVV10": -10.6, "r²SCAN": 38.1, "PBEsol": 44.2, "LDA": 19.2, "HSE06": 89.2}, {"member": "In", "r²SCAN+rVV10": -17.9, "r²SCAN": 30.3, "PBEsol": 38.4, "LDA": 15.0, "HSE06": 81.3}, {"member": "Sc", "r²SCAN+rVV10": -29.4, "r²SCAN": 18.4, "PBEsol": 25.6, "LDA": 0.0, "HSE06": 67.1}, {"member": "Y", "r²SCAN+rVV10": -11.2, "r²SCAN": 35.9, "PBEsol": 39.3, "LDA": 16.2, "HSE06": 83.6}, {"member": "La", "r²SCAN+rVV10": 36.4, "r²SCAN": 81.7, "PBEsol": 77.1, "LDA": 58.1, "HSE06": 126.9}], "agreement": {"margin": 2.0, "all methods": {"on_each_member's_sign": {"agree": 1, "disagree": 5}, "on_each_pair's_order": {"agree": 10, "disagree": 0, "too_close_to_tell": 5}}, "r²SCAN against r²SCAN+rVV10": {"on_each_member's_sign": {"agree": 1, "disagree": 5}, "on_each_pair's_order": {"agree": 12, "disagree": 0, "too_close_to_tell": 3}, "mean_difference": 47.5, "mean_absolute_difference_as_percent_of_the_mean_size": 243.8, "mean_absolute_difference_in_changes_between_members_as_percent_of_their_mean_size": 5.8}, "PBEsol against r²SCAN+rVV10": {"on_each_member's_sign": {"agree": 1, "disagree": 5}, "on_each_pair's_order": {"agree": 10, "disagree": 0, "too_close_to_tell": 5}, "mean_difference": 51.2, "mean_absolute_difference_as_percent_of_the_mean_size": 263.0, "mean_absolute_difference_in_changes_between_members_as_percent_of_their_mean_size": 27.5}, "LDA against r²SCAN+rVV10": {"on_each_member's_sign": {"agree": 1, "disagree": 4, "too_close_to_tell": 1}, "on_each_pair's_order": {"agree": 10, "disagree": 0, "too_close_to_tell": 5}, "mean_difference": 27.7, "mean_absolute_difference_as_percent_of_the_mean_size": 142.0, "mean_absolute_difference_in_changes_between_members_as_percent_of_their_mean_size": 20.8}, "HSE06 against r²SCAN+rVV10": {"on_each_member's_sign": {"agree": 1, "disagree": 5}, "on_each_pair's_order": {"agree": 12, "disagree": 0, "too_close_to_tell": 3}, "mean_difference": 96.1, "mean_absolute_difference_as_percent_of_the_mean_size": 493.2, "mean_absolute_difference_in_changes_between_members_as_percent_of_their_mean_size": 17.2}}}, {"quantity": "the wurtzite phase's gap, in eV", "methods_and_checks": ["DFT, from structures that the learned potential PET-MAD proposed. Each semilocal functional has its own relaxations, and any other method is a single point on those of r²SCAN+rVV10. The gap counts a defect's level. The nearest checks against measurements follow. The HSE06 gap, against AlScN, AlBN, AlYN and ZnMgO films: 12% off on 13 values (mark 10%); the changes are 39% off; 7 of 8 go the right way. This missed our marks."], "members": [{"member": "Al", "r²SCAN+rVV10": 1.63, "r²SCAN": 1.66, "PBEsol": 1.08, "LDA": 1.21, "HSE06": 2.83}, {"member": "Ga", "r²SCAN+rVV10": 1.57, "r²SCAN": 1.59, "PBEsol": 1.02, "LDA": 1.14, "HSE06": 2.77}, {"member": "In", "r²SCAN+rVV10": 1.67, "r²SCAN": 1.68, "PBEsol": 1.1, "LDA": 1.25, "HSE06": 2.86}, {"member": "Sc", "r²SCAN+rVV10": 1.91, "r²SCAN": 1.91, "PBEsol": 1.35, "LDA": 1.49, "HSE06": 3.1}, {"member": "Y", "r²SCAN+rVV10": 1.94, "r²SCAN": 1.96, "PBEsol": 1.38, "LDA": 1.52, "HSE06": 3.13}, {"member": "La", "r²SCAN+rVV10": 2.12, "r²SCAN": 2.11, "PBEsol": 1.51, "LDA": 1.68, "HSE06": 3.32}], "agreement": {"margin": 0.03, "all methods": {"on_each_member's_sign": {"agree": 6, "disagree": 0}, "on_each_pair's_order": {"agree": 13, "disagree": 0, "too_close_to_tell": 2}}, "r²SCAN against r²SCAN+rVV10": {"on_each_member's_sign": {"agree": 6, "disagree": 0}, "on_each_pair's_order": {"agree": 13, "disagree": 0, "too_close_to_tell": 2}, "mean_difference": 0.0117, "mean_absolute_difference_as_percent_of_the_mean_size": 0.8, "mean_absolute_difference_in_changes_between_members_as_percent_of_their_mean_size": 6.9}, "PBEsol against r²SCAN+rVV10": {"on_each_member's_sign": {"agree": 6, "disagree": 0}, "on_each_pair's_order": {"agree": 13, "disagree": 0, "too_close_to_tell": 2}, "mean_difference": -0.567, "mean_absolute_difference_as_percent_of_the_mean_size": 31.4, "mean_absolute_difference_in_changes_between_members_as_percent_of_their_mean_size": 9.2}, "LDA against r²SCAN+rVV10": {"on_each_member's_sign": {"agree": 6, "disagree": 0}, "on_each_pair's_order": {"agree": 14, "disagree": 0, "too_close_to_tell": 1}, "mean_difference": -0.425, "mean_absolute_difference_as_percent_of_the_mean_size": 23.5, "mean_absolute_difference_in_changes_between_members_as_percent_of_their_mean_size": 3.3}, "HSE06 against r²SCAN+rVV10": {"on_each_member's_sign": {"agree": 6, "disagree": 0}, "on_each_pair's_order": {"agree": 13, "disagree": 0, "too_close_to_tell": 2}, "mean_difference": 1.2, "mean_absolute_difference_as_percent_of_the_mean_size": 66.1, "mean_absolute_difference_in_changes_between_members_as_percent_of_their_mean_size": 2.3}}}, {"quantity": "the barrier to uniform reversal by the layered hexagonal structure, in meV per formula unit", "methods_and_checks": ["DFT, from structures that the learned potential PET-MAD proposed. Each semilocal functional has its own relaxations, and any other method is a single point on those of r²SCAN+rVV10. A barrier is its top over the starting state, so it leaves out the larger climb from any lower structure on the way. Barriers have no measured values. The nearest checks against measurements follow, for r²SCAN+rVV10. The steepest slope of a uniform reversal's energy against its polarisation, in stress-free cells, against alloy films' coercive fields: 4.0 times as large on 9 values (mark 50%). This missed our marks. In clamped AlScN it's 6 times. Films switch by nuclei and moving walls. That slope's relative changes, against those of coercive fields: the changes are 39% off; 12 of 14 go the right way. This met our marks."], "members": [{"member": "Al", "r²SCAN+rVV10": 39.3, "r²SCAN": 48.0, "PBEsol": 45.9, "LDA": 41.2, "HSE06": 57.7}, {"member": "Ga", "r²SCAN+rVV10": 37.7, "r²SCAN": 46.4, "PBEsol": 45.7, "LDA": 41.2, "HSE06": 56.4}, {"member": "In", "r²SCAN+rVV10": 28.5, "r²SCAN": 35.9, "PBEsol": 36.7, "LDA": 33.3, "HSE06": 44.0}, {"member": "Sc", "r²SCAN+rVV10": 24.8, "r²SCAN": 31.9, "PBEsol": 32.4, "LDA": 28.8, "HSE06": 39.4}, {"member": "Y", "r²SCAN+rVV10": 28.8, "r²SCAN": 36.2, "PBEsol": 36.0, "LDA": 32.6, "HSE06": 43.8}, {"member": "La", "r²SCAN+rVV10": 40.2, "r²SCAN": 47.9, "PBEsol": 46.0, "LDA": 43.1, "HSE06": 54.8}], "agreement": {"margin": 2.0, "all methods": {"on_each_member's_sign": {"agree": 6, "disagree": 0}, "on_each_pair's_order": {"agree": 11, "disagree": 0, "too_close_to_tell": 4}}, "r²SCAN against r²SCAN+rVV10": {"on_each_member's_sign": {"agree": 6, "disagree": 0}, "on_each_pair's_order": {"agree": 11, "disagree": 0, "too_close_to_tell": 4}, "mean_difference": 7.83, "mean_absolute_difference_as_percent_of_the_mean_size": 23.6, "mean_absolute_difference_in_changes_between_members_as_percent_of_their_mean_size": 10.3}, "PBEsol against r²SCAN+rVV10": {"on_each_member's_sign": {"agree": 6, "disagree": 0}, "on_each_pair's_order": {"agree": 11, "disagree": 0, "too_close_to_tell": 4}, "mean_difference": 7.23, "mean_absolute_difference_as_percent_of_the_mean_size": 21.8, "mean_absolute_difference_in_changes_between_members_as_percent_of_their_mean_size": 14.0}, "LDA against r²SCAN+rVV10": {"on_each_member's_sign": {"agree": 6, "disagree": 0}, "on_each_pair's_order": {"agree": 11, "disagree": 0, "too_close_to_tell": 4}, "mean_difference": 3.48, "mean_absolute_difference_as_percent_of_the_mean_size": 10.5, "mean_absolute_difference_in_changes_between_members_as_percent_of_their_mean_size": 15.3}, "HSE06 against r²SCAN+rVV10": {"on_each_member's_sign": {"agree": 6, "disagree": 0}, "on_each_pair's_order": {"agree": 11, "disagree": 0, "too_close_to_tell": 4}, "mean_difference": 16.1, "mean_absolute_difference_as_percent_of_the_mean_size": 48.6, "mean_absolute_difference_in_changes_between_members_as_percent_of_their_mean_size": 27.4}}}, {"quantity": "the barrier on the lowest free path found, in meV per formula unit", "methods_and_checks": ["DFT, from structures that the learned potential PET-MAD proposed. Each semilocal functional has its own relaxations, and any other method is a single point on those of r²SCAN+rVV10. A barrier is its top over the starting state, so it leaves out the larger climb from any lower structure on the way. On a free path the rows of atoms needn't reverse in step, so its barrier depends on the cell's size. The main method is r²SCAN+rVV10. The other methods have only the saddle that is highest in the main one. Barriers have no measured values. The nearest checks against measurements follow, for r²SCAN+rVV10. The steepest slope of a uniform reversal's energy against its polarisation, in stress-free cells, against alloy films' coercive fields: 4.0 times as large on 9 values (mark 50%). This missed our marks. In clamped AlScN it's 6 times. Films switch by nuclei and moving walls. That slope's relative changes, against those of coercive fields: the changes are 39% off; 12 of 14 go the right way. This met our marks."], "members": [{"member": "Al", "r²SCAN+rVV10": 34.4, "r²SCAN": 42.9, "PBEsol": 41.1, "LDA": 36.3, "HSE06": 52.2}, {"member": "Ga", "r²SCAN+rVV10": 33.8, "r²SCAN": 42.4, "PBEsol": 41.8, "LDA": 37.2, "HSE06": 52.1}, {"member": "In", "r²SCAN+rVV10": 24.8, "r²SCAN": 31.7, "PBEsol": 32.4, "LDA": 28.9, "HSE06": 39.2}, {"member": "Sc", "r²SCAN+rVV10": 21.9, "r²SCAN": 28.3, "PBEsol": 28.5, "LDA": 25.5, "HSE06": 35.8}, {"member": "Y", "r²SCAN+rVV10": 25.3, "r²SCAN": 32.5, "PBEsol": 32.2, "LDA": 28.7, "HSE06": 39.9}, {"member": "La", "r²SCAN+rVV10": 37.9, "r²SCAN": 45.2, "PBEsol": 43.2, "LDA": 40.3, "HSE06": 51.8}], "agreement": {"margin": 2.0, "all methods": {"on_each_member's_sign": {"agree": 6, "disagree": 0}, "on_each_pair's_order": {"agree": 11, "disagree": 0, "too_close_to_tell": 4}}, "r²SCAN against r²SCAN+rVV10": {"on_each_member's_sign": {"agree": 6, "disagree": 0}, "on_each_pair's_order": {"agree": 13, "disagree": 0, "too_close_to_tell": 2}, "mean_difference": 7.48, "mean_absolute_difference_as_percent_of_the_mean_size": 25.2, "mean_absolute_difference_in_changes_between_members_as_percent_of_their_mean_size": 13.6}, "PBEsol against r²SCAN+rVV10": {"on_each_member's_sign": {"agree": 6, "disagree": 0}, "on_each_pair's_order": {"agree": 12, "disagree": 0, "too_close_to_tell": 3}, "mean_difference": 6.85, "mean_absolute_difference_as_percent_of_the_mean_size": 23.1, "mean_absolute_difference_in_changes_between_members_as_percent_of_their_mean_size": 14.2}, "LDA against r²SCAN+rVV10": {"on_each_member's_sign": {"agree": 6, "disagree": 0}, "on_each_pair's_order": {"agree": 13, "disagree": 0, "too_close_to_tell": 2}, "mean_difference": 3.13, "mean_absolute_difference_as_percent_of_the_mean_size": 10.6, "mean_absolute_difference_in_changes_between_members_as_percent_of_their_mean_size": 12.4}, "HSE06 against r²SCAN+rVV10": {"on_each_member's_sign": {"agree": 6, "disagree": 0}, "on_each_pair's_order": {"agree": 11, "disagree": 0, "too_close_to_tell": 4}, "mean_difference": 15.5, "mean_absolute_difference_as_percent_of_the_mean_size": 52.2, "mean_absolute_difference_in_changes_between_members_as_percent_of_their_mean_size": 28.9}}}, {"quantity": "the polarisation that reverses by the layered hexagonal structure, in μC/cm²", "methods_and_checks": ["DFT, from structures that the learned potential PET-MAD proposed. Each semilocal functional has its own relaxations, and any other method is a single point on those of r²SCAN+rVV10. The nearest checks against measurements follow, for r²SCAN+rVV10. The polarisation, against the remanent one of AlScN, AlBN, AlYN, AlGdN, GaScN and ZnMgO films: 7% off on 15 values (mark 10%); the changes are 37% off; 6 of 6 go the right way. This met our marks."], "members": [{"member": "Al", "r²SCAN+rVV10": 82.0, "r²SCAN": 81.8, "PBEsol": 82.0, "LDA": 84.1}, {"member": "Ga", "r²SCAN+rVV10": 81.3, "r²SCAN": 81.2, "PBEsol": 81.4, "LDA": 83.5}, {"member": "In", "r²SCAN+rVV10": 75.0, "r²SCAN": 75.5, "PBEsol": 76.0, "LDA": 77.4}, {"member": "Sc", "r²SCAN+rVV10": 74.5, "r²SCAN": 75.3, "PBEsol": 75.8, "LDA": 76.8}, {"member": "Y", "r²SCAN+rVV10": 72.3, "r²SCAN": 72.5, "PBEsol": 72.8, "LDA": 74.5}, {"member": "La", "r²SCAN+rVV10": 73.6, "r²SCAN": 73.5, "PBEsol": 73.7, "LDA": 75.7}], "agreement": {"margin": 0.3, "all methods": {"on_each_member's_sign": {"agree": 6, "disagree": 0}, "on_each_pair's_order": {"agree": 14, "disagree": 0, "too_close_to_tell": 1}}, "r²SCAN against r²SCAN+rVV10": {"on_each_member's_sign": {"agree": 6, "disagree": 0}, "on_each_pair's_order": {"agree": 14, "disagree": 0, "too_close_to_tell": 1}, "mean_difference": 0.183, "mean_absolute_difference_as_percent_of_the_mean_size": 0.4, "mean_absolute_difference_in_changes_between_members_as_percent_of_their_mean_size": 9.8}, "PBEsol against r²SCAN+rVV10": {"on_each_member's_sign": {"agree": 6, "disagree": 0}, "on_each_pair's_order": {"agree": 14, "disagree": 0, "too_close_to_tell": 1}, "mean_difference": 0.5, "mean_absolute_difference_as_percent_of_the_mean_size": 0.7, "mean_absolute_difference_in_changes_between_members_as_percent_of_their_mean_size": 13.3}, "LDA against r²SCAN+rVV10": {"on_each_member's_sign": {"agree": 6, "disagree": 0}, "on_each_pair's_order": {"agree": 15, "disagree": 0}, "mean_difference": 2.22, "mean_absolute_difference_as_percent_of_the_mean_size": 2.9, "mean_absolute_difference_in_changes_between_members_as_percent_of_their_mean_size": 2.9}}}]}